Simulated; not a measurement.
{"formula": "Ba2MnF6", "space_group": "P-3m1", "property": "orbital make-up of the electronic states", "method": {"name": "r²SCAN+U (U = 1.7 eV on Mn), with Löwdin's projections of the states", "program": "our DFT code", "known_error": "In our tests on eleven compounds of Cr to Ni, VASP's U, which acts on other orbitals than our DFT code's, gave the d states 1 to 9 points more of the valence edge, in one made the lowest empty state another band's, and moved the d states' centre up by up to 0.4 eV and the anion's p down by up to 0.6 in the five where those were compared, while another choice of orbitals often changes a share by 10 to 60% of itself."}, "notes": ["Our DFT code projects the states on free atoms' orbitals, made orthogonal by Löwdin's method, and our own script averages over energy, so counts and shares are approximate.", "A shell's centre is the mean energy of the middle 80% of its filled states, over all its element's atoms, and its marks are the means around their 10% and 90% points. Its count includes its share of the bonds, so a formally empty shell has one too.", "What a shell has below the lowest energy that is counted, as in the 2s bands of N, O and F, is left out, so its count can be short.", "Energies are from the valence-band top, and states are counted down to −12 eV, or −17 for Ba 5p. A shell may have gaps between its marks, so its centre is a mean and needn't be a level. Weight in a distant band can pull a mark far out, and the centre too.", "The U lowers the filled states of the shell that it acts on and raises the empty ones, so these figures depend on its size.", "The shares of the highest filled and the lowest empty state are means over any states that are degenerate with them. Those within 0.3 eV can differ, since a flatter band nearby can outweigh that state.", "The empty d shell of Ba is projected on for the shares, and not for the counts.", "The d shell of Ba is wide enough to take in part of the neighbours' states, so its weight in the filled states can be too high.", "These states are calculated without spin–orbit coupling, which would split Ba 5p.", "The remaining notes are on the crystal's structure and ground state.", "In our tests on five chlorides and bromides, the gap in r²SCAN with a U was up to 1.5 eV too narrow. We have tested no fluoride, whose gap may be several eV too narrow.", "r²SCAN+U can choose the wrong magnetic order, or give one to a crystal that really has none."], "caution": "Some of these results are doubtful; see the notes after them.", "structure": {"cell": {"a": 5.949, "c": 4.426}, "sites": [["Ba", "2d", "1/3", "2/3", 0.2677], ["Mn", "1a", 0, 0, 0], ["F", "6i", 0.1768, 0.8232, 0.7619]], "relaxed_in": "r²SCAN+U (U = 1.7 eV on Mn)", "starting_structure": "a calculated one from the Alexandria database"}, "values": {"filled_shells": {"Ba 5p": {"electrons_per_atom": 5.9, "centre_eV": -11.53, "lower_mark_eV": -11.8, "upper_mark_eV": -10.5}, "Mn 3d": {"electrons_per_atom": 5.2, "centre_eV": -1.81, "lower_mark_eV": -5.0, "upper_mark_eV": -0.1}, "F 2p": {"electrons_per_atom": 5.8, "centre_eV": -4.05, "lower_mark_eV": -5.2, "upper_mark_eV": -3.1}}, "shares_within_0.3_eV_of_the_valence_band_top_percent": {"Mn 3d": 68, "F 2p": 29, "Ba 5d": 1, "the rest": 2}, "shares_within_0.3_eV_of_the_conduction_band_bottom_percent": {"Mn 3d": 19, "Ba 5d": 9, "F 2p": 4, "the rest": 68}, "shares_of_the_highest_filled_state_percent": {"Mn 3d": 67, "F 2p": 31, "Ba 5d": 1, "the rest": 2}, "shares_of_the_lowest_empty_state_percent": {"Mn 3d": 6, "Ba 5d": 3, "F 2p": 3, "the rest": 88}}, "ground_state": {"method": "r²SCAN+U", "program": "our DFT code", "energy_above_hull_meV_per_atom": 12, "magnetic_order": "antiferromagnetic", "kind_of_order_is_decided_in_this_method": false}, "notes_on_the_results": {"notes": ["The highest energy at which Ba 5p holds most of the states is −11.25 eV, and the next band begins 5.40 eV above that.", "The rest of the states lies in shells that aren't named, such as most elements' outer s, or in no orbital, as between the atoms. At the conduction-band bottom it is so large that the named shells are a poor description. Most metals' empty p shells aren't projected on, so their neighbours' counts and shares take in part of that weight.", "The remaining notes are on the crystal's structure and ground state.", "The magnetic order is undecided, since the lowest states are too close to rank with confidence.", "The gap depends on the order: in r²SCAN+U and on the same k-points, another state, with a net moment of 5.0 μB per formula unit, has a gap that is 0.17 eV narrower."]}, "run_times": {"this_property": ["Our DFT code, r²SCAN+U single point with density of states, 2 runs (18 atoms, 5×5×5 k-mesh, 11×11×11 k-mesh for the density of states, spin-polarised): 2.1 to 2.4 min each on 16 vCPUs (AMD EPYC).", "Of these, the runs added for the analysis of the shells (methods run: r²SCAN+U) used 34 vCPU-minutes.", "Of these, the runs added for the analysis of the band edges (methods run: r²SCAN+U) used 39 vCPU-minutes.", "A calculation may also rest on runs that weren't added for it."]}}